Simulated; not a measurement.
{"formula": "La4YN5", "space_group": "I4", "property": "lattice thermal conductivity", "of": {"temperature_K": 600}, "method": {"name": "the phonons' Boltzmann equation with three-phonon, four-phonon and isotope scattering, and wave-like tunnelling between branches, on forces from r²SCAN", "program": "The DFT code, phono3py 4.13 and FourPhonon 1.3, with our own scripts for the force constants", "known_error": "In our tests near 300 K, some in PBEsol, crystals that were too anharmonic for this method or had imaginary modes came out at 0.3 to 4 times the measured value."}, "notes": ["La and Y are ordered here on sites with like surroundings, over which a real sample may mix them at random. The conductivity is the ordered model's. Scattering by disorder is left out, so the disordered alloy's may be several times lower, above all where it mixes unlike masses.", "An element's sites are numbered in the order in which the structure lists them.", "Wavevectors q are in the reciprocal axes of the conventional cell."], "caution": "Some of these results are doubtful; see the notes after them.", "values": {"conductivity_W_per_m_K": null}, "structure": {"cell": {"a": 8.135, "c": 5.432}, "sites": [["La", "8c", 0.1026, 0.2982, 0], ["Y", "2a", 0, 0, 0.4945], ["N", "2a", 0, 0, 0.0728], ["N", "8c", 0.0954, 0.2893, 0.5419]], "relaxed_in": "r²SCAN", "starting_structure": "a calculated one from the Alexandria database"}, "ground_state": {"method": "r²SCAN", "program": "dft", "energy_above_hull_meV_per_atom": 31, "magnetic_order": "none"}, "notes_on_the_results": {"notes": ["The conductivity isn't settled, since at 600 K the calculated widths of its phonons are on average 11.7% of their frequencies, and we trust this perturbation theory only up to 8%. The fitted force constants give no imaginary phonon.", "The solution itself came to 2.13 W/(m K), as a mean over directions. That and the figures below may be far off, and count as no values. In our tests, crystals that were too anharmonic mostly came out at 0.4 to 0.9 times their measured conductivities, but CuI at 4 times. The force constants were fitted to the forces in 142 randomly displaced supercells, with Born charges found by perturbation theory with r²SCAN.", "By direction, the solution came to 2.25 W/(m K) in the plane of a and b, and 1.88 along c.", "The heat capacity is 2.23 MJ/(m³ K). In displacements as large as classical thermal motion's, the cubic forces are 20% of the harmonic ones. The strongest bonds set that figure, which says little of a loosely held atom. Over all the modes, most of which carry little heat, the phonons' widths are on average 11.7% of their frequencies. Four-phonon collisions make 23% of the scattering of those that carry the heat.", "Half of the heat is carried by phonons below 75 cm⁻¹, and nine tenths below 352, in a spectrum that reaches 508. Half is carried by free paths of over 3.7 nm, in modes that hold 2.7% of the heat capacity. Half is carried by phonons that are faster than 2.8 km/s, and half by those that live longer than 1.4 ps. These medians follow whichever modes still carry the heat, so more scattering can raise them.", "By frequency, in steps of 50 cm⁻¹ from zero, the shares of the heat are 30, 36, 13, 5, 3, 3, 1, 3 and 4%, with 3% above 450. By branch, counted from the lowest at each wavevector, the first 6 carry 13, 28, 18, 4, 3 and 3%, and the other 24 together 31%.", "These are the 8 modes with the largest shares of the heat on this mesh of 882 wavevectors, each with its number of equivalent wavevectors, its frequency, speed and lifetime, and their joint share: branch 2 at q = (1/7, 1/7, 0), ×4, 27 cm⁻¹, 3.2 km/s, 37 ps, 4.3%; branch 3 at q = (1/7, 0, 1/9), ×8, 49 cm⁻¹, 5.6 km/s, 3.7 ps, 2.9%; branch 2 at q = (1/7, 0, 0), ×4, 19 cm⁻¹, 3.1 km/s, 20 ps, 2.6%; branch 3 at q = (0, 0, 1/9), ×2, 34 cm⁻¹, 4.9 km/s, 13 ps, 2.5%; branch 3 at q = (1/7, 1/7, 1/9), ×8, 61 cm⁻¹, 5.5 km/s, 2.8 ps, 1.9%; branch 3 at q = (1/7, 0, 0), ×4, 34 cm⁻¹, 5.7 km/s, 4.3 ps, 1.8%; branch 2 at q = (2/7, 1/7, 0), ×4, 42 cm⁻¹, 3.2 km/s, 15 ps, 1.5%; branch 2 at q = (2/7, 0, 0), ×4, 37 cm⁻¹, 3.1 km/s, 15 ps, 1.4%. The modes nearest Γ also stand for the longer waves that the mesh misses, so their shares, and those of the lowest frequencies, depend on the mesh. The four-phonon rates are sampled at random, so the lifetime and share of a mode that is scattered mostly that way can be far off.", "It would be 23% higher without four-phonon scattering, the same with one isotope of each element, and 2% lower by relaxation times, which treat every collision as resisting the flow. Tunnelling between modes gives 35% of it, or 0.73 W/(m K), which is left out of the shares of the heat above. Our own correction for the longest sound waves, which phono3py's mesh samples poorly, gives 5% of the conductivity. In grains of 100 nm, whose walls scatter every phonon, it is 1.97 W/(m K), or 92% as much. That includes 0.73 W/(m K) of tunnelling, which was calculated again with the walls' scattering added to the modes' widths. Of the heat in those grains, tunnelling aside, half is carried below 81 cm⁻¹ and nine tenths below 373, and the lowest three branches carry 54%. With tunnelling, the conductivity within such a grain is 2.07 W/(m K) along a, 2.07 along b and 1.78 along c. Tunnelling isn't calculated again for the mean values without four-phonon scattering and with one isotope of each element, but is held at 0.73 W/(m K).", "By the fitted force constants, the lowest optical mode at Γ is 50 cm⁻¹, moving the atoms mostly perpendicular to c, with 81% of its kinetic energy on N (70% on N2 and 11% on N1) and 18% on La; and the lowest mode of the waves that double the cell, at q = (1/2, 1/2, 0), is 59 cm⁻¹, moving the atoms mostly perpendicular to c, with 99% of its kinetic energy on La. A mode can be low because its atoms are heavy, so these shares needn't show which atom is held most loosely.", "At 600 K its phonons are strongly damped. Heat then also shifts their frequencies, which is left out, and can change the value by a third or more.", "A separate calculation of its harmonic spectrum, by frozen waves, found no imaginary mode at its own wavevectors.", "The remaining notes are on the crystal's structure and ground state.", "At its size, the gap in r²SCAN is typically 20 to 40% too narrow, by our tests, and can be under half the real one."]}, "run_times": {"this_property": ["Drawing of randomly displaced supercells: 1 s on 4 vCPUs (AMD EPYC).", "r²SCAN single point, 104 runs: from 5 s (50 atoms, 6 k-points) to 30 s (50 atoms, 3×3×3 k-mesh) on 16 vCPUs (AMD EPYC), summing to 21 min.", "r²SCAN single point, 42 runs: from 13 s (30 atoms, 2×2×2 k-mesh) to 29 s (40 atoms, 9 k-points) on 4 vCPUs (AMD EPYC), summing to 17 min.", "r²SCAN DFPT permittivity and Born charges with their ground state (10 atoms, 256 k-points, further k-points of its own for the field's response): 61 s on 16 vCPUs (AMD EPYC).", "phono3py and FourPhonon, phonon Boltzmann transport with three-phonon scattering and randomly sampled four-phonon processes, after a fit of force constants to given forces (10 atoms, 882 three-phonon q-points): 3.5 min on 16 vCPUs (AMD EPYC).", "Together these used 7.8 vCPU-hours."]}}